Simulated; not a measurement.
{"formula": "ZrNiRhAu", "space_group": "Pmmm", "property": "Bader charges", "method": {"name": "r²SCAN, with Bader's analysis of the density", "program": "our DFT code", "known_error": "In our tests on over 100 crystals, our DFT code's and VASP's mean charges of an element differed by 0.01 e in the median, and by about 0.3 e at most, in perchlorates, where our DFT code's match a calculation with all the electrons."}, "notes": ["A Bader charge is not an oxidation state: in a salt it's usually smaller, and in an alloy it also counts how the atoms share the space.", "Our own script averages the atoms' charges, and gives any maximum of the density on a bond between two like atoms of a non-metal or metalloid to those atoms.", "Electrons between the atoms, as in an electride, count as an atom's unless the density has a maximum there.", "The values leave out spin–orbit coupling."], "structure": {"cell": {"a": 3.732, "b": 3.929, "c": 4.172}, "sites": [["Zr", "1a", 0, 0, 0], ["Ni", "1d", 0.5, 0, 0.5], ["Rh", "1f", 0.5, 0.5, 0], ["Au", "1g", 0, 0.5, 0.5]], "relaxed_in": "r²SCAN", "starting_structure": "a calculated one from the Alexandria database"}, "values": {"mean_charges_e": {"Zr": 1.76, "Ni": -0.19, "Rh": -0.69, "Au": -0.88}, "mean_basin_volumes_Å3": {"Zr": 12.2, "Ni": 12.8, "Rh": 17.1, "Au": 19.2}}, "ground_state": {"method": "r²SCAN", "program": "our DFT code", "energy_above_hull_meV_per_atom": 21, "magnetic_order": "none"}, "run_times": {"this_property": ["Our DFT code, r²SCAN single point with Bader charges (4 atoms, 3,432 k-points): 55 s on 4 vCPUs (Intel Xeon)."]}}